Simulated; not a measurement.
{"formula": "C13H20Br2O5", "space_group": "P1", "property": "band gap", "method": {"name": "HSE06, without phonons or spin–orbit coupling, but for the values that name the coupling", "program": "dft", "known_error": "In our tests on crystals of molecules or rare-gas atoms, HSE06's gap was 2 to 4.6 eV narrower than our G₀W₀'s and 3.8 narrower than one measured band gap, though 0.3 above one edge of absorption."}, "notes": ["Coordinates of k are in the reciprocal axes of the conventional cell."], "structure": {"cell": {"a": 5.49, "b": 8.333, "c": 9.127, "alpha": 64.89, "beta": 89.79, "gamma": 89.54}, "sites": [["C", "1a", 0, 0, 0], ["C", "1a", 0.0054, 0.2326, 0.7358], ["C", "1a", 0.1267, 0.9643, 0.1591], ["C", "1a", 0.1687, 0.088, 0.8534], ["C", "1a", 0.4711, 0.8524, 0.6124], ["C", "1a", 0.6274, 0.41, 0.1172], ["C", "1a", 0.6712, 0.774, 0.7333], ["C", "1a", 0.7527, 0.338, 0.2829], ["C", "1a", 0.7879, 0.5141, 0.9697], ["C", "1a", 0.8478, 0.291, 0.8435], ["C", "1a", 0.9333, 0.1867, 0.3217], ["C", "1a", 0.9681, 0.9062, 0.3096], ["C", "1a", 0.9634, 0.4193, 0.9019], ["H", "1a", -0.0042, 0.1381, 0.4476], ["H", "1a", 0.0528, 0.5242, 0.7988], ["H", "1a", 0.0833, 0.8616, 0.4178], ["H", "1a", 0.0944, 0.2302, 0.2441], ["H", "1a", 0.1094, 0.3542, 0.9883], ["H", "1a", 0.23, 0.9958, 0.8051], ["H", "1a", 0.2397, 0.0757, 0.1472], ["H", "1a", 0.3274, 0.1447, 0.8856], ["H", "1a", 0.2929, 0.8124, 0.6685], ["H", "1a", 0.4872, 0.996, 0.5535], ["H", "1a", 0.4914, 0.8035, 0.5191], ["H", "1a", 0.494, 0.5082, 0.1173], ["H", "1a", 0.5977, 0.1814, 0.1117], ["H", "1a", 0.6063, 0.2951, 0.373], ["H", "1a", 0.673, 0.3439, 0.7857], ["H", "1a", 0.8466, 0.4463, 0.2966], ["H", "1a", 0.8505, 0.7968, 0.3199], ["H", "1a", 0.8877, 0.1801, 0.671], ["H", "1a", 0.8927, 0.6108, 0.9948], ["H", "1a", 0.9221, 0.8772, 0.0054], ["O", "1a", 0.4874, 0.2797, 0.0956], ["O", "1a", 0.6111, 0.612, 0.8435], ["O", "1a", 0.7973, 0.1208, 0.9738], ["O", "1a", 0.8126, 0.0458, 0.3016], ["O", "1a", 0.8643, 0.8448, 0.7321], ["Br", "1a", 0.1874, 0.4214, 0.5648], ["Br", "1a", 0.365, 0.7719, 0.1941]], "relaxed_in": "r²SCAN+rVV10", "starting_structure": "a measured one from the Crystallography Open Database"}, "values": {"band_gap_eV": 5.72, "gap_type": "indirect", "valence_top_at": "zone-boundary point k = (0.5, 0.5, 0)", "conduction_bottom_at": "zone-boundary point k = (0.5, 0, 0)", "least_direct_gap_eV": 5.77, "least_direct_gap_at": "zone-boundary point k = (0.5, 0, 0)", "band_gap_with_spin_orbit_eV": 5.72}, "ground_state": {"method": "r²SCAN+rVV10", "program": "dft", "energy_above_hull_meV_per_atom": 200, "band_gap_eV": 4.48, "magnetic_order": "none"}, "notes_on_the_results": {"notes": ["Spin–orbit coupling doesn't change the gap in r²SCAN on this structure, and so is taken not to change HSE06's.", "The remaining notes are on the crystal's structure and ground state.", "Its volume ends 5% smaller than in the measured structure from which it began. The calculation leaves out thermal and zero-point expansion."]}, "run_times": {"this_property": ["HSE06 single point with band energies (40 atoms, 18 k-points, bands at 6 k-points): 30 s on 16 vCPUs (Intel Xeon).", "r²SCAN single point, 2 runs (40 atoms): 7 s (36 k-points) and 15 s (112 k-points) on 16 vCPUs (AMD EPYC).", "r²SCAN single point with band energies, 2 runs (40 atoms, 36 k-points): 15 s (bands at 114 k-points) and 26 s (bands at 30 k-points) on 16 vCPUs.", "r²SCAN+SOC single point with band energies (40 atoms, 36 k-points, with a search for the band edges over many further k-points): 80 s on 16 vCPUs (AMD EPYC).", "Together these used 46 vCPU-minutes.", "Of these, the runs added for a study of the band edges with spin–orbit coupling (methods run: r²SCAN, r²SCAN+SOC) used 38 vCPU-minutes.", "A calculation may also rest on runs that weren't added for it."]}}